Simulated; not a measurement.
{"formula": "KCoTc2O8", "space_group": "P-3", "property": "electric field gradients and quadrupole couplings", "method": {"name": "r²SCAN+U (U = 2.3 eV on Co)", "program": "dft", "known_error": "In our tests on 74 crystals, none a known magnet or with a U, 83 quadrupole couplings lay typically 10% from the measured ones, but small ones can be far off, and in four salts with nearly degenerate d orbitals Fe's Mössbauer splittings were mostly 1.6 to 3 times too large."}, "notes": ["The gradients are for atoms at rest. Vzz is the tensor's principal value of largest size. A coupling is the size of eQVzz/h, for the isotope's tabulated quadrupole moment Q (Stone, IAEA, INDC(NDS)-0833, 2021). A site's number counts its element's sites in the structure's order.", "The gradients are those of the magnetic state, whose order, uneven filling of the orbitals or slight distortion can give a site a gradient or an asymmetry that the structure's symmetry forbids. Where it makes a site's atoms differ, the largest is given. An NQR line leaves out the hyperfine field of that order, which would split it.", "The remaining notes are on the crystal's structure and ground state.", "r²SCAN+U can choose the wrong magnetic order, or give one to a crystal that really has none."], "caution": "Some of these results are doubtful; see the notes after them.", "values": {"sites": {"K": {"Vzz_1e21_V_per_m2": -1.11, "asymmetry": 0.0, "isotope": "39K", "quadrupole_coupling_size_MHz": 1.62, "highest_NQR_line_MHz": 0.812}, "Co": {"Vzz_1e21_V_per_m2": 8.65, "asymmetry": 0.0, "Vzz_axis": "along c", "isotope": "59Co", "quadrupole_coupling_size_MHz": 87.8, "highest_NQR_line_MHz": 18.8}, "Tc": {"Vzz_1e21_V_per_m2": 4.01, "asymmetry": 0.0, "isotope": "99Tc", "quadrupole_coupling_size_MHz": 12.5, "highest_NQR_line_MHz": 2.09}, "O1": {"Vzz_1e21_V_per_m2": 4.03, "asymmetry": 0.0, "isotope": "17O", "quadrupole_coupling_size_MHz": 2.5, "highest_NQR_line_MHz": 0.749}, "O2": {"Vzz_1e21_V_per_m2": 4.87, "asymmetry": 0.15, "isotope": "17O", "quadrupole_coupling_size_MHz": 3.02, "highest_NQR_line_MHz": 0.9}}}, "structure": {"cell": {"a": 5.4, "c": 7.393}, "sites": [["K", "1a", 0, 0, 0], ["Co", "1b", 0, 0, 0.5], ["Tc", "2d", "1/3", "2/3", 0.2625], ["O", "2d", "1/3", "2/3", 0.03], ["O", "6g", 0.0657, 0.3311, 0.3352]], "relaxed_in": "r²SCAN+U (U = 2.3 eV on Co)", "starting_structure": "a calculated one from the Alexandria database"}, "ground_state": {"method": "r²SCAN+U", "program": "dft", "energy_above_hull_meV_per_atom": 74, "magnetic_order": "ferromagnetic"}, "notes_on_the_results": {"notes": ["By Löwdin's projections, Co's d orbitals hold 7.25 electrons, and dxy + dx²−y² − (dxz + dyz)/2 − dz² is +0.34, with z along the axis of Vzz. These counts move charge from anions to cations, so they compare only between sites with like neighbours, and to about 0.03 electron. A positive imbalance makes Vzz more positive, but uneven p orbitals, which aren't counted, often outweigh it.", "At K, Tc, O1 and O2, a coarser mesh of k-points may change the gradient by up to a quarter, or by 0.04 × 10²¹ V/m² where it is small.", "The remaining notes are on the crystal's structure and ground state.", "The Co ions lie on a symmetry axis and, by a rough count from the net moment, may have their d level partly filled. Uniform strains that split it led to no clearly lower state, but no run started from a Jahn–Teller distortion that alternates from ion to ion. So r²SCAN+U could have missed a gap that needs such a distortion, or an order of the orbitals or charges.", "The electrons with a U may settle in several states, and this is the lowest that a search found in this cell.", "The ground state's Fermi level lies about 0.3 eV above a gap of about 1.8 eV, with 1 electron between them for every 12 atoms.", "The crystal comes out as a metal with its U, which suits insulators: a U favours moments, and an order of charges or orbitals that would open a gap can be missed."]}, "run_times": {"this_property": ["r²SCAN+U single point with electric field gradients, 2 runs (12 atoms, spin-polarised): 31 s (486 k-points) and 56 s (1,029 k-points) on 16 vCPUs (Intel Xeon).", "r²SCAN+U single point (12 atoms, 486 k-points, spin-polarised): 36 s on 16 vCPUs (Intel Xeon).", "Together these used 33 vCPU-minutes."]}}